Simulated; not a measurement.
{"material": "amorphous SiO₂/largely crystalline HfO₂ with an oxide layer of 75% Mo and 25% Ti", "family": "dipole layers between amorphous silica and largely crystalline hafnia", "design": {"dopant": "Mo", "codopant": "Ti", "share": 25}, "added_cations_1e14_per_cm2": {"Mo": 5.44, "Ti": 1.81}, "method": "Learned potentials made this structure. NEP89 quenched the two films, and PET-MAD relaxed them, and then, with every mass set to 25 u, melted the middle of the stack at 5000 K, held it at 3200 K for 4.5 ps, cooled it to 1400 K in 9 ps and then to 100 K, and relaxed it. r²SCAN at 500 eV (PAW, Γ point, dipole correction) then relaxed it for up to 12 steps, towards 0.12 eV/Å. Atoms tagged 0 stayed where the potentials put them, and those tagged 2 moved as one body. The undoped stacks' and crystalline oxides' values were calculated beforehand in the DFT code, with the same PAW files. A threshold shift is the vacuum step of a blank, which is the same stack with a layer of HfO₂, less this stack's.", "check_against_measurements": "This method missed its check: for six elements, differences between mean shifts were 0.32 V off, where 0.25 was allowed and predicting no change gives 0.44. That supports a large change's direction, and not its size. The other quantities are unchecked. No measured shift was compared for Mo. Measured with Ti alone, in other stacks: about +0.25 V for 1 nm of its oxide (Maeng et al., Applied Physics Letters 96, 082905, 2010).", "limits": "There is no silicon channel, gate metal or fixed charge, and the layer was put at the interface by hand. The potentials have no explicit long-range electrostatics. PET-MAD's energies favour large dipoles more than r²SCAN's do, so it probably exaggerates differences between layers. The slab's free faces can set its gap. The melt's height is fixed by an assumed volume for each oxide, which the added thickness mostly repeats.", "note": "This is one small glass. Its step scatters from glass to glass by 0.6 to 1.2 V, depending on the layer, so only the mean of many is a prediction. A state's shares are as the DFT code divides it among the atoms, and another division would give other shares.", "zero_of_the_shifts": "The blank only adds HfO₂ to HfO₂, which should shift nothing, yet its vacuum step lies 0.26 ± 0.05 V from that of the stack with no layer, for an unknown cause. So the zero of these shifts is unsure by about that much, and those from the blank were mostly more negative than the measured ones.", "threshold_shift_of_all_cells_V": {"mean": -0.298, "standard_error": 0.073, "cells": 119, "mean_from_the_stack_with_no_layer": -0.015}, "r2SCAN": {"vacuum_step_hafnia_less_silica_eV": -0.255, "slab_gap_eV": 2.018, "highest_filled_state_shares": {"O": 0.95, "Si": 0.0, "Hf": 0.05, "Mo": 0.0, "Ti": 0.0}, "lowest_empty_state_shares": {"O": 0.33, "Si": 0.01, "Hf": 0.01, "Mo": 0.6, "Ti": 0.05}, "threshold_shift_V": -0.519, "largest_force_left_eV_per_angstrom": 0.12, "dopants": {"Mo": {"effective_coordination_number": 3.94, "oxygen_bond_angstrom": 1.785, "share_of_its_oxygens_on_Si": 0.21, "share_of_its_oxygens_on_Hf": 0.38}, "Ti": {"effective_coordination_number": 4.91, "oxygen_bond_angstrom": 1.889, "share_of_its_oxygens_on_Si": 0.3, "share_of_its_oxygens_on_Hf": 0.5}}, "Si_O_Si_bridges": 44, "oxygens_on_one_Si": 8, "O_O_bonds": 0}, "structure_from_the_learned_potentials": {"cell_angstrom": [10.5, 10.5, 30.0], "elements": "O O O O O O Si O O O O Si O Si O O O O O O Si Si O O O Si O O Si Si O O Si O O O Si Si O O O Si O Si O Si O O O O O Si Si Si O O Si Si O Si O Si O Si O O O Si O O O Si O O O Hf O O O Hf Hf Hf O O O Hf Hf O O O O O O O O O O O Hf O O Hf O Hf O Hf O O Hf Hf O O Hf O O Hf Hf Hf O O O O O Hf Hf Hf O O O O O O Hf O O O Hf Hf O O Hf Hf O O O O O Mo Mo O Ti O O O O O O Ti Mo O O O O Mo O O O O O Mo O O Mo O", "tags": "100011010110110101000100011010111101001101001011100110001101101100100010121122221211212212122221111112212112212121122112222121111212211211122212111111111111111111111111111111", "positions_angstrom": [[1.831, 6.036, 11.646], [0.661, 9.747, 8.009], [6.392, 0.08, 5.744], [7.056, 6.276, 7.634], [10.104, 0.545, 14.496], [6.386, 4.918, 9.595], [3.548, 4.322, 8.256], [1.908, 0.545, 12.714], [1.014, 5.761, 5.386], [2.064, 8.64, 10.107], [6.319, 8.3, 12.736], [2.032, 4.522, 5.685], [4.924, 6.932, 11.055], [6.847, 9.319, 9.759], [0.21, 8.219, 5.891], [8.731, 2.282, 9.345], [8.786, 9.761, 6.734], [3.752, 5.436, 9.378], [6.623, 9.384, 8.159], [3.448, 2.837, 8.903], [7.683, 5.137, 8.565], [5.036, 8.41, 11.734], [4.848, 4.446, 7.287], [6.923, 8.059, 5.809], [3.56, 4.6, 5.034], [10.277, 6.04, 9.327], [4.761, 4.366, 11.51], [0.083, 6.417, 7.798], [1.676, 10.018, 9.288], [8.781, 2.547, 7.759], [7.608, 8.055, 10.489], [3.692, 1.619, 11.306], [2.326, 9.525, 13.118], [3.764, 8.99, 12.544], [0.452, 0.403, 5.631], [1.621, 3.122, 11.63], [10.4, 6.648, 6.188], [6.131, 1.59, 6.312], [0.669, 4.755, 9.781], [10.102, 4.624, 12.22], [1.228, 3.154, 5.236], [0.988, 4.606, 11.374], [7.602, 1.926, 6.871], [0.953, 1.858, 6.197], [10.494, 7.275, 10.362], [5.069, 4.354, 5.68], [8.752, 5.681, 9.61], [5.408, 9.433, 10.512], [9.88, 5.568, 14.62], [2.431, 1.623, 6.807], [10.278, 2.245, 7.252], [2.066, 1.551, 11.441], [8.055, 1.545, 10.595], [3.51, 1.493, 7.999], [5.62, 2.829, 5.36], [5.017, 1.381, 7.465], [7.788, 7.94, 12.123], [9.05, 5.231, 13.288], [8.871, 6.285, 5.701], [5.048, 5.476, 10.368], [1.192, 0.748, 10.287], [7.275, 6.494, 6.043], [7.879, 4.156, 13.734], [1.355, 7.573, 11.181], [2.263, 4.556, 7.297], [8.531, 4.134, 7.627], [7.819, 0.037, 10.135], [10.399, 9.663, 6.564], [6.222, 5.468, 5.288], [3.064, 0.186, 8.808], [1.243, 8.443, 12.546], [7.186, 9.444, 6.624], [7.414, 0.738, 14.094], [4.028, 10.174, 24.954], [5.741, 9.864, 19.452], [9.27, 8.053, 20.897], [9.264, 2.528, 22.953], [7.524, 7.734, 24.909], [7.53, 10.177, 24.957], [5.775, 3.776, 24.537], [5.822, 2.812, 20.768], [7.527, 1.117, 23.432], [4.234, 2.116, 18.183], [7.466, 1.343, 21.294], [4.026, 2.482, 24.904], [0.482, 0.063, 19.666], [4.03, 6.362, 23.431], [9.277, 10.498, 23.143], [2.264, 6.372, 19.537], [4.025, 4.925, 24.962], [0.388, 6.571, 21.173], [2.27, 2.522, 22.952], [0.53, 4.921, 24.966], [9.272, 7.776, 22.951], [5.779, 10.499, 23.14], [0.67, 3.919, 21.085], [0.353, 5.76, 17.762], [5.798, 6.828, 19.419], [2.315, 2.703, 20.766], [7.592, 6.592, 21.319], [1.974, 3.86, 18.972], [5.78, 9.027, 24.529], [5.773, 2.525, 22.949], [4.205, 5.515, 19.53], [7.525, 4.926, 24.966], [9.346, 2.856, 20.838], [9.376, 4.459, 19.485], [0.52, 2.479, 24.907], [9.274, 3.776, 24.541], [5.711, 8.194, 20.875], [5.779, 5.246, 23.147], [3.916, 9.16, 21.035], [7.527, 6.365, 23.437], [4.058, 6.693, 21.323], [9.649, 7.569, 16.232], [2.281, 9.024, 24.529], [0.531, 6.359, 23.434], [7.658, 0.113, 19.669], [6.031, 0.677, 16.548], [2.286, 7.771, 22.945], [7.52, 2.483, 24.909], [4.034, 7.732, 24.902], [9.278, 5.249, 23.154], [2.21, 7.914, 20.846], [4.027, 1.113, 23.429], [2.977, 3.586, 17.148], [8.932, 6.988, 19.194], [9.35, 1.451, 19.403], [0.483, 9.151, 21.183], [0.536, 7.73, 24.901], [6.673, 1.867, 18.958], [2.279, 5.244, 23.144], [9.278, 9.028, 24.534], [5.451, 2.748, 13.579], [9.292, 9.44, 19.283], [0.528, 10.171, 24.96], [7.524, 5.408, 19.646], [3.78, 0.003, 19.487], [3.999, 3.919, 20.862], [2.275, 10.496, 23.141], [0.526, 1.111, 23.434], [2.276, 3.775, 24.537], [2.133, 1.281, 19.35], [5.78, 7.774, 22.945], [3.852, 5.219, 17.601], [1.604, 4.386, 15.854], [7.542, 9.159, 21.118], [0.635, 5.914, 16.008], [5.884, 2.164, 17.286], [7.495, 5.963, 17.367], [5.096, 2.645, 11.792], [9.059, 1.509, 11.887], [4.793, 3.216, 16.024], [8.308, 6.505, 12.614], [2.14, 9.261, 19.333], [5.71, 5.415, 14.782], [7.369, 8.856, 17.396], [0.7, 5.206, 19.665], [8.389, 7.482, 17.461], [2.294, 9.575, 14.738], [2.276, 1.747, 16.089], [0.715, 10.311, 17.337], [7.529, 3.884, 21.097], [2.124, 0.029, 16.336], [5.881, 4.25, 19.24], [1.773, 7.099, 15.674], [3.5, 10.113, 17.323], [7.184, 3.25, 16.319], [4.122, 1.379, 21.107], [6.308, 3.861, 14.773], [0.536, 1.384, 21.323], [8.81, 9.089, 12.696], [8.872, 0.334, 13.357], [6.639, 2.204, 10.982]]}, "structure_after_r2SCAN": {"cell_angstrom": [10.5, 10.5, 30.0], "elements": "O O O O O O Si O O O O Si O Si O O O O O O Si Si O O O Si O O Si Si O O Si O O O Si Si O O O Si O Si O Si O O O O O Si Si Si O O Si Si O Si O Si O Si O O O Si O O O Si O O O Hf O O O Hf Hf Hf O O O Hf Hf O O O O O O O O O O O Hf O O Hf O Hf O Hf O O Hf Hf O O Hf O O Hf Hf Hf O O O O O Hf Hf Hf O O O O O O Hf O O O Hf Hf O O Hf Hf O O O O O Mo Mo O Ti O O O O O O Ti Mo O O O O Mo O O O O O Mo O O Mo O", "tags": "100011010110110101000100011010111101001101001011100110001101101100100010121122221211212212122221111112212112212121122112222121111212211211122212111111111111111111111111111111", "positions_angstrom": [[1.893, 5.987, 11.601], [0.661, 9.747, 8.009], [6.392, 0.08, 5.744], [7.056, 6.276, 7.634], [10.15, 0.47, 14.457], [6.391, 4.891, 9.58], [3.548, 4.322, 8.256], [1.974, 0.486, 12.727], [1.014, 5.761, 5.386], [2.09, 8.597, 10.062], [6.41, 8.25, 12.71], [2.032, 4.522, 5.685], [4.972, 6.906, 11.044], [6.905, 9.29, 9.752], [0.21, 8.219, 5.891], [8.77, 2.262, 9.334], [8.786, 9.761, 6.734], [3.762, 5.434, 9.376], [6.623, 9.384, 8.159], [3.448, 2.837, 8.903], [7.683, 5.137, 8.565], [5.119, 8.374, 11.73], [4.848, 4.446, 7.287], [6.923, 8.059, 5.809], [3.56, 4.6, 5.034], [10.292, 6.006, 9.327], [4.778, 4.329, 11.499], [0.083, 6.417, 7.798], [1.688, 9.994, 9.288], [8.781, 2.547, 7.759], [7.66, 8.008, 10.451], [3.743, 1.579, 11.322], [2.406, 9.463, 13.101], [3.843, 8.956, 12.518], [0.452, 0.403, 5.631], [1.664, 3.073, 11.612], [10.4, 6.648, 6.188], [6.131, 1.59, 6.312], [0.671, 4.711, 9.776], [10.179, 4.584, 12.254], [1.228, 3.154, 5.236], [1.031, 4.559, 11.367], [7.602, 1.926, 6.871], [0.953, 1.858, 6.197], [10.529, 7.231, 10.367], [5.069, 4.354, 5.68], [8.761, 5.669, 9.604], [5.479, 9.411, 10.518], [10.066, 5.719, 14.577], [2.431, 1.623, 6.807], [10.278, 2.245, 7.252], [2.121, 1.504, 11.458], [8.1, 1.508, 10.577], [3.51, 1.493, 7.999], [5.62, 2.829, 5.36], [5.017, 1.381, 7.465], [7.869, 7.864, 12.085], [9.156, 5.22, 13.341], [8.871, 6.285, 5.701], [5.061, 5.447, 10.369], [1.22, 0.699, 10.318], [7.275, 6.494, 6.043], [8.048, 4.145, 13.883], [1.412, 7.523, 11.152], [2.263, 4.556, 7.297], [8.531, 4.134, 7.627], [7.901, -0.009, 10.113], [10.399, 9.663, 6.564], [6.222, 5.468, 5.288], [3.064, 0.186, 8.808], [1.326, 8.389, 12.517], [7.186, 9.444, 6.624], [7.464, 0.524, 14.014], [4.232, 9.81, 24.88], [5.892, 9.475, 19.425], [9.498, 7.66, 20.842], [9.469, 2.163, 22.878], [7.728, 7.37, 24.834], [7.734, 9.812, 24.882], [5.98, 3.411, 24.462], [6.053, 2.438, 20.705], [7.731, 0.752, 23.357], [4.352, 2.041, 18.063], [7.68, 1.004, 21.191], [4.23, 2.117, 24.829], [0.706, -0.306, 19.592], [4.235, 5.997, 23.356], [9.482, 10.133, 23.068], [2.451, 5.947, 19.531], [4.229, 4.56, 24.888], [0.583, 6.202, 21.127], [2.475, 2.157, 22.877], [0.735, 4.557, 24.892], [9.476, 7.411, 22.877], [5.984, 10.134, 23.065], [0.85, 3.562, 21.01], [0.537, 5.459, 17.676], [6.033, 6.477, 19.372], [2.509, 2.366, 20.686], [7.804, 6.235, 21.254], [2.077, 3.486, 18.847], [5.984, 8.662, 24.454], [5.977, 2.16, 22.874], [4.44, 5.177, 19.463], [7.73, 4.562, 24.892], [9.504, 2.436, 20.756], [9.55, 4.016, 19.378], [0.725, 2.115, 24.833], [9.478, 3.412, 24.467], [5.913, 7.845, 20.824], [5.983, 4.881, 23.072], [4.087, 8.79, 21.019], [7.731, 6.0, 23.362], [4.273, 6.336, 21.239], [9.984, 7.624, 16.39], [2.485, 8.659, 24.455], [0.735, 5.994, 23.36], [7.849, -0.308, 19.447], [6.162, 0.716, 16.418], [2.491, 7.406, 22.87], [7.724, 2.118, 24.835], [4.238, 7.368, 24.828], [9.483, 4.885, 23.08], [2.402, 7.532, 20.781], [4.231, 0.748, 23.355], [3.079, 3.428, 17.014], [9.203, 6.559, 19.149], [9.53, 1.006, 19.316], [0.69, 8.799, 21.112], [0.74, 7.365, 24.826], [6.792, 1.472, 18.905], [2.483, 4.879, 23.07], [9.482, 8.663, 24.46], [5.68, 2.714, 13.512], [9.578, 8.948, 19.124], [0.733, 9.806, 24.885], [7.76, 5.076, 19.58], [3.976, -0.393, 19.478], [4.21, 3.554, 20.733], [2.48, 10.131, 23.066], [0.73, 0.747, 23.359], [2.481, 3.41, 24.462], [2.357, 0.906, 19.319], [5.984, 7.409, 22.87], [3.984, 5.013, 17.554], [1.806, 4.306, 15.633], [7.78, 8.801, 20.946], [0.864, 5.816, 15.972], [6.03, 2.117, 17.311], [7.716, 6.23, 17.207], [5.167, 2.611, 11.787], [9.089, 1.479, 11.873], [4.905, 3.152, 15.902], [8.354, 6.421, 12.583], [2.352, 8.857, 19.246], [5.794, 5.405, 14.718], [7.726, 9.096, 17.517], [0.857, 4.831, 19.597], [8.711, 7.61, 17.574], [2.419, 9.439, 14.713], [2.434, 1.562, 16.028], [0.918, 10.103, 17.319], [7.716, 3.559, 21.019], [2.326, -0.153, 16.331], [6.128, 3.896, 19.079], [2.025, 7.019, 15.82], [3.723, 9.928, 17.285], [7.271, 3.278, 16.398], [4.338, 1.027, 21.033], [6.379, 3.848, 14.814], [0.718, 1.036, 21.231], [8.939, 8.983, 12.618], [8.951, 0.228, 13.293], [6.667, 2.159, 10.898]]}, "run_times": ["melt and quench of 2 cells with the learned potential PET-MAD, 64 runs (174 atoms): 2,381 to 6,620 s each on 4 vCPUs (AMD EPYC, Intel Xeon).", "r²SCAN relaxation, 127 runs (174 atoms): 99 to 1,526 s each on 16 vCPUs (AMD EPYC, Intel Xeon).", "HSE06 single point, 4 runs (174 atoms): 614 to 946 s each on 16 vCPUs (AMD EPYC, Intel Xeon)."]}